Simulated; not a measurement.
{"formula": "MgCoIrSn", "space_group": "F-43m", "property": "a calculation that gave no result", "of": {"calculation": "magnetocrystalline anisotropy", "settings": {"functional": "r2SCAN", "self-consistent": false}}, "method": {"name": "magnetocrystalline anisotropy, for the crystal as relaxed in r²SCAN", "program": "dft"}, "notes": ["The remaining notes are on the crystal's structure and ground state.", "r²SCAN puts the magnetic metals Cr, Fe and Co too low in energy beside many of their compounds, so one that has been made can seem unstable, most of all where that element is among its competing phases.", "r²SCAN can give a metal moments that are too large, or that the real one lacks, and can choose the wrong order."], "caution": "The crystal's structure or ground state is in some doubt; see the notes after the results.", "structure": {"cell": {"a": 6.252}, "sites": [["Mg", "4a", 0, 0, 0], ["Co", "4c", 0.25, 0.25, 0.25], ["Ir", "4d", 0.75, 0.75, 0.75], ["Sn", "4b", 0.5, 0.5, 0.5]], "relaxed_in": "r²SCAN", "starting_structure": "a calculated one from the Open Quantum Materials Database"}, "ground_state": {"method": "r²SCAN", "program": "dft", "energy_above_hull_meV_per_atom": 82, "magnetic_order": "antiferromagnetic"}, "notes_on_the_results": {"notes": ["The anisotropy is not settled, since the spins' response to spin–orbit coupling comes out unstable. An unstable response may be the method's fault, or the calculated collinear order may be no minimum.", "The remaining notes are on the crystal's structure and ground state.", "In its magnetic order, a distortion strains the crystal by up to 1.8%, which is averaged out in the structure that is given."]}, "run_times": {"this_calculation": ["r²SCAN single point with force-theorem magnetic anisotropy, stopped by an error, 3 runs (16 atoms, 147 k-points, spin-polarised): 61 to 94 s each on 16 vCPUs (AMD EPYC), summing to 3.7 min."]}}